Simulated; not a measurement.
{"fragment": "CH", "formula": "CH", "covered_by": "CN*, 2 in the cell, or 2.0 a nm²", "face": "Rh(111)", "about": "Part of a network of reactions for the thermal atomic layer deposition of Rh on itself. The slab was cut from the crystal at rev-vdW-DF2's lattice (a = 3.811 Å), and is 6.6 Å thick, with its lowest 50% of atoms held. In rev-vdW-DF2's tests of this slab with Cl, CO and an adatom, a finer k-mesh than the energies' moved an energy of adsorption by up to 0.01 eV (0.6%), a wider cell (where the site was the same) by 0.04 eV (2.1%), and more held layers by 0.06 eV (3.0%), where the percentages are of those energies' mean size. The clean slab has no moment in rev-vdW-DF2, but r²SCAN+rVV10 has a magnetic state that is 3 meV an atom lower, which isn't used.", "method": "Plane-wave PAW DFT in our DFT code. rev-vdW-DF2 made the structures and vibrations, from starts that learned potentials proposed, and r²SCAN+rVV10, optB88-vdW and RPBE are single points on those structures. optB88-vdW is close kin to rev-vdW-DF2, so their agreement shows little. RPBE has no dispersion, so it binds large fragments too weakly, to the slab and to each other. A star marks what is adsorbed. Energies are electronic, with no zero-point energy unless they say so. PET-MAD ran with D3 dispersion. The slab is Rh64, with its lowest 32 atoms held, in a cell of 1.01 nm² by 22.5 Å, with a dipole correction. Its k-mesh is 2×2 shifted for structures and 3×3 shifted for energies, which are extrapolated from a Gaussian smearing of 0.2 eV. Each energy had a search for lower electronic states. rev-vdW-DF2's also tested for a magnet, and the other methods have spin only where it found one. In a bond or a structure the slab's atoms are marked (s) and the layer's (l), and z is from the slab's highest atom under the layer alone. Atoms count as bonded within 1.22 times the sum of their covalent radii plus 0.1 Å, and hollows of different stacking aren't told apart. Wavenumbers are with the slab held still, so by the reduced mass the stretch of a bond to one of its atoms is too low, by up to about half where that atom is much the lighter. The layer is held still too, so the stretch of a heavy atom's bond to one of its light atoms can be several times too low. The layer's copies are spectators, and whatever the equation names is added to them. Every structure has that same count, which stay whole on the slab but are arranged anew, and its energy is taken against the layer alone, as its own search arranged it, which needn't be the lowest way. What is added can squeeze the spectators into the rest of a small cell, which can cost more than on a wide face at this coverage. Only a metal atom that is added, bare or in a complex, may bond to spectators, and not if one of its ligands is their like. Any other bond to one counts as another species, and so as another step. Whether such a layer would form, or last at a process's temperature, isn't tested here.", "the_layer_alone_in_rev-vdW-DF2": {"copies_by_their_bonds": {"C to 3 Rh; N to 2 Rh": 2}}, "known_errors": ["Against 9 binding energies of H, O and small molecules on Ru, Rh and Ir, derived from measurements, the mean absolute error was 0.33 eV (29% of the mean size) in rev-vdW-DF2, 0.49 (43%) in r²SCAN+rVV10, 0.33 (29%) in optB88-vdW and 0.29 (25%) in RPBE. In rev-vdW-DF2, all of them were too strong. RPBE's error is mostly that of NH₃ and two alkanes, which it binds too weakly or not at all. In rev-vdW-DF2, 7 differences between them of over 0.2 eV (0.61 on average) were 25% off, and 100% had the right sign. So rev-vdW-DF2 missed our pass mark (0.2 eV and 25%, with differences under 50% off and 85% right in sign). Trends between faces are barely tested. No measured case had a halogen, a precursor or a large ligand, or was on Mo or a compound.", "That check is of clean faces. Among spectators only two values were checked, water's binding among O on Ru and CO's barrier to burning among O on Rh (with 0.44 of a layer, against the measured 0.5), and the mean absolute error was 0.18 eV (20% of the mean size) in rev-vdW-DF2, 0.33 (37%) in r²SCAN+rVV10, 0.18 (21%) in optB88-vdW and 0.27 (30%) in RPBE. These are too few for a pass.", "A lower arrangement may exist. A fragment that is no step's reactant has seldom had such a start.", "Of 161 random states and tops on covered faces, a search twice as long from another seed found one lower by over 0.1 eV for 29 (18%), by 1.12 eV at most, and only a higher one for 25. It found one for 1 of the 2 that had none.", "In 14 random cases with no spin in the narrower cells, VASP's r²SCAN+rVV10 gave the saddles' heights over their two ends within 0.008 eV of this program's on average (1.0% of their mean size), and 0.04 eV at worst."], "search": "The learned potential PET-MAD relaxed 56 starts, and then 32 changes to the lowest. Some were set aside, as it bonded to a spectator (1 start). Another learned potential relaxed the lowest again. DFT relaxed 5 of the proposed structures.", "reaction": "CH4(g) → CH* + 1.5 H2(g)", "its_energy_eV": {"covered": {"rev-vdW-DF2": 0.63, "r²SCAN+rVV10": 0.64, "optB88-vdW": 0.69, "RPBE": 1.03, "range": "0.40 eV, 54% of their mean size (0.06 eV without RPBE)", "signs": "agree"}, "clean": {"rev-vdW-DF2": 0.59, "r²SCAN+rVV10": 0.6, "optB88-vdW": 0.66, "RPBE": 1.02}}, "rise_from_the_clean_face_eV": {"rev-vdW-DF2": 0.03, "r²SCAN+rVV10": 0.04, "optB88-vdW": 0.03, "RPBE": 0.01, "range": "0.03 eV, of values near zero (0.01 eV without RPBE)", "signs": "too near zero to tell"}, "in_rev-vdW-DF2": {"bonded": "C to 3 Rh", "bonded_on_the_clean_face": "C to 3 Rh", "bonds_to_the_slab_Å": {"C1–Rh(s)": [1.96, 1.97, 1.97]}, "own_bonds_Å": {"C1–H2": 1.1}, "bader_charge_e": -0.26, "bader_charges_e": {"C1": -0.36, "H2": 0.11}, "work_function_eV": {"the_layer_alone": 5.87, "with_it": 5.71}, "wavenumbers_cm-1": "421 425 595 691 700 2961", "to_the_nearest_spectators_Å": ["C1–C(l) 4.11", "C1–C(l) 4.56"], "structure_Å": "C1 0.00 0.00 1.18; H2 0.00 -0.01 2.28; Rh(s) -1.38 -0.78 0.02; Rh(s) 1.37 -0.79 0.01; Rh(s) 0.00 1.59 0.02; C(l) -1.60 -3.78 1.37; C(l) 4.06 -2.07 1.41"}, "run_times": ["a search for a fragment's layers with the learned potential PET-MAD (96 atoms): 2,444 s on 16 vCPUs (AMD EPYC).", "anneals by molecular dynamics, and relaxations with a learned potential, and not DFT (68 atoms): 172 s on one shared H100.", "relaxations with a learned potential, and not DFT, 2 runs (68 to 70 atoms): 2 to 3 s each on one shared H100.", "rev-vdW-DF2 relaxation of a slab in our DFT code, 9 runs (68 to 70 atoms): 48 to 363 s each on 16 vCPUs (AMD EPYC, Intel Xeon).", "rev-vdW-DF2 single point on a slab in our DFT code, with a search for lower electronic states, 3 runs (68 to 70 atoms): 26 to 576 s each on 16 vCPUs (AMD EPYC, Intel Xeon).", "a search for a fragment's poses with the learned potential PET-MAD (66 atoms): 58 s on 16 vCPUs (AMD EPYC).", "a search for a fragment's poses among spectators with the learned potential PET-MAD (70 atoms): 132 s on 16 vCPUs (AMD EPYC).", "r²SCAN+rVV10 single point on a slab in our DFT code, with a search for lower electronic states, 2 runs (68 to 70 atoms): 99 to 348 s each on 16 vCPUs (AMD EPYC, Intel Xeon).", "optB88-vdW single point on a slab in our DFT code, with a search for lower electronic states, 2 runs (68 to 70 atoms): 40 to 62 s each on 16 vCPUs (AMD EPYC).", "RPBE single point on a slab in our DFT code, with a search for lower electronic states, 2 runs (68 to 70 atoms): 29 to 62 s each on 16 vCPUs (AMD EPYC).", "rev-vdW-DF2 force constants of an adsorbate by finite differences in our DFT code (70 atoms): 209 s on 16 vCPUs (Intel Xeon)."]}